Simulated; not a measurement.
{"formula": "Au2SnF8", "space_group": "P-1", "property": "infrared spectrum", "method": {"name": "r²SCAN+rVV10, from the harmonic vibrations at Γ and the Born charges, with the response to a field in r²SCAN", "program": "dft", "known_error": "In our tests of r²SCAN on 200 measured infrared and Raman lines of 41 crystals, half of the frequencies were within 1.6% and nine in ten within 7%, soft ones worst, but no intensity was compared with a measurement."}, "notes": ["By symmetry, the optical modes are 15Ag, seen in Raman spectra alone; and 15Au, seen in infrared spectra alone.", "Only a few kinds of bond are examined in naming a mode's motion, so it may also stretch others.", "The lines are at their harmonic, transverse frequencies. Stability away from Γ wasn't calculated. Intensities are areas, averaged over directions and for a mole of the formula as it's written. A relative one has the largest as 100, and is null where symmetry forbids the line. Only the main shares of the kinetic energy are given.", "The values leave out spin–orbit coupling.", "The remaining notes are on the crystal's structure and ground state.", "In our tests on compounds of Rh, Ir, Pd, Pt or Au with oxygen or a halogen, the gap in r²SCAN+rVV10 was typically 30 to 50% narrower than HSE06's, which may itself be too wide.", "With spin–orbit coupling a gap in r²SCAN+rVV10 is usually too narrow, so it needn't be nearer the real one than the gap without."], "structure": {"cell": {"a": 5.031, "b": 5.659, "c": 6.012, "alpha": 93.97, "beta": 107.46, "gamma": 104.01}, "sites": [["Au", "2i", 0.244, 0.6529, 0.582], ["Sn", "1a", 0, 0, 0], ["F", "2i", 0.1958, 0.7604, 0.8882], ["F", "2i", 0.2004, 0.2379, 0.8541], ["F", "2i", 0.3128, 0.5629, 0.2979], ["F", "2i", 0.3355, 0.0833, 0.3023]], "relaxed_in": "r²SCAN+rVV10", "starting_structure": "a calculated one from the Alexandria database"}, "values": {"infrared_active_lines": 15, "strongest_line_cm-1": 477, "its_intensity_km_per_mol": 1108, "total_intensity_km_per_mol": 2958, "highest_polar_longitudinal_frequency_cm-1": 675, "lines": [{"frequency_cm-1": 68, "symmetry": "Ag", "relative_intensity": null, "raman_active": true, "kinetic_energy": "F 58%, Au 42%"}, {"frequency_cm-1": 78, "symmetry": "Au", "relative_intensity": 0, "raman_active": false, "kinetic_energy": "F 44%, Sn 39%, Au 17%"}, {"frequency_cm-1": 90, "symmetry": "Ag", "relative_intensity": null, "raman_active": true, "kinetic_energy": "Au 78%, F 22%"}, {"frequency_cm-1": 103, "symmetry": "Au", "relative_intensity": 2, "raman_active": false, "kinetic_energy": "F 53%, Sn 25%, Au 22%"}, {"frequency_cm-1": 126, "symmetry": "Ag", "relative_intensity": null, "raman_active": true, "kinetic_energy": "F 50%, Au 50%"}, {"frequency_cm-1": 130, "symmetry": "Au", "relative_intensity": 3, "raman_active": false, "kinetic_energy": "F 38%, Sn 38%, Au 24%"}, {"frequency_cm-1": 135, "symmetry": "Ag", "relative_intensity": null, "raman_active": true, "kinetic_energy": "F 91%"}, {"frequency_cm-1": 145, "symmetry": "Ag", "relative_intensity": null, "raman_active": true, "kinetic_energy": "F 95%"}, {"frequency_cm-1": 147, "symmetry": "Au", "relative_intensity": 4, "raman_active": false, "kinetic_energy": "F 80%, Au 16%"}, {"frequency_cm-1": 170, "symmetry": "Au", "relative_intensity": 16, "raman_active": false, "kinetic_energy": "F 82%"}, {"frequency_cm-1": 174, "symmetry": "Ag", "relative_intensity": null, "raman_active": true, "kinetic_energy": "F 99%"}, {"frequency_cm-1": 191, "symmetry": "Au", "relative_intensity": 15, "raman_active": false, "kinetic_energy": "F 73%, Sn 26%"}, {"frequency_cm-1": 198, "symmetry": "Ag", "relative_intensity": null, "raman_active": true, "kinetic_energy": "Au 65%, F 35%"}, {"frequency_cm-1": 207, "symmetry": "Au", "relative_intensity": 5, "raman_active": false, "kinetic_energy": "F 85%"}, {"frequency_cm-1": 225, "symmetry": "Au", "relative_intensity": 4, "raman_active": false, "kinetic_energy": "F 81%, Sn 17%"}, {"frequency_cm-1": 231, "symmetry": "Ag", "relative_intensity": null, "raman_active": true, "kinetic_energy": "F 88%"}, {"frequency_cm-1": 244, "symmetry": "Au", "relative_intensity": 3, "raman_active": false, "kinetic_energy": "F 90%"}, {"frequency_cm-1": 288, "symmetry": "Ag", "relative_intensity": null, "raman_active": true, "kinetic_energy": "F 97%"}, {"frequency_cm-1": 309, "symmetry": "Au", "relative_intensity": 16, "raman_active": false, "kinetic_energy": "F 79%"}, {"frequency_cm-1": 317, "symmetry": "Ag", "relative_intensity": null, "raman_active": true, "kinetic_energy": "F 88%"}, {"frequency_cm-1": 328, "symmetry": "Ag", "relative_intensity": null, "raman_active": true, "kinetic_energy": "F 92%"}, {"frequency_cm-1": 350, "symmetry": "Au", "relative_intensity": 6, "raman_active": false, "kinetic_energy": "F 77%, Sn 18%"}, {"frequency_cm-1": 477, "symmetry": "Au", "relative_intensity": 100, "raman_active": false, "kinetic_energy": "F 86%", "motion": "stretches Sn–F"}, {"frequency_cm-1": 479, "symmetry": "Ag", "relative_intensity": null, "raman_active": true, "kinetic_energy": "F 99%", "motion": "stretches Sn–F and Au–F"}, {"frequency_cm-1": 529, "symmetry": "Ag", "relative_intensity": null, "raman_active": true, "kinetic_energy": "F 97%", "motion": "stretches Sn–F and Au–F"}, {"frequency_cm-1": 543, "symmetry": "Au", "relative_intensity": 44, "raman_active": false, "kinetic_energy": "F 95%", "motion": "stretches Au–F and Sn–F"}, {"frequency_cm-1": 605, "symmetry": "Au", "relative_intensity": 29, "raman_active": false, "kinetic_energy": "F 90%", "motion": "stretches Au–F"}, {"frequency_cm-1": 610, "symmetry": "Ag", "relative_intensity": null, "raman_active": true, "kinetic_energy": "F 91%", "motion": "stretches Au–F"}, {"frequency_cm-1": 613, "symmetry": "Ag", "relative_intensity": null, "raman_active": true, "kinetic_energy": "F 98%", "motion": "stretches Sn–F"}, {"frequency_cm-1": 650, "symmetry": "Au", "relative_intensity": 19, "raman_active": false, "kinetic_energy": "F 78%, Sn 22%", "motion": "stretches Sn–F"}]}, "ground_state": {"method": "r²SCAN+rVV10", "program": "dft", "energy_above_hull_meV_per_atom": 23, "magnetic_order": "none"}, "notes_on_the_results": {"notes": ["The Born charges, as means over directions and each element's atoms, are 2.15 for Au, 4.32 for Sn and −1.08 for F. A line's dipole needn't follow from the mean Born charges, since their principal values run from 1.09 to 2.88 for Au, from 3.17 to 5.47 for Sn and from −3.12 to −0.26 for F."]}, "run_times": {"this_property": ["r²SCAN+rVV10 finite-difference Γ-point phonons with their ground state (11 atoms, 96 k-points): 92 s on 16 vCPUs (AMD EPYC).", "r²SCAN DFPT permittivity and Born charges with their ground state (11 atoms, 96 k-points, further k-points of its own for the field's response): 29 s on 16 vCPUs (AMD EPYC).", "Together these used 32 vCPU-minutes."]}}